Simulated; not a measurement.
{"conductor": "Ir (fcc)", "grain_boundary": "asymmetric 52.2° boundary (3 -4 0)/(2 -11 10) (Σ75)", "guest": "Cl", "series": ["3.61 guests per nm² at the asymmetric 52.2° boundary (3 -4 0)/(2 -11 10) (Σ75) of Ir (fcc)"], "method_of_the_energies": "Plane-wave PAW DFT in our DFT code, at 0 K, without vibrations or spin–orbit coupling. The periodic cell has 247 atoms, and two boundaries about 16 Å apart, which an inversion makes alike. r²SCAN relaxed its atoms (to 0.015 eV/Å, on a coarser mesh, and without the program's test for saddles) and its third vector. The energies are single points on a mesh of 18 k-points in the whole zone, in a single layer along the normal, with a Gaussian smearing of 0.15 eV extrapolated to none, and with the search for lower electronic states on. Those in PBEsol and RPBE are on r²SCAN's structures, scaled evenly to each method's own bulk volume. The plane waves fade out smoothly around 570 eV in r²SCAN, 510 eV in PBEsol and 510 eV in RPBE. The segregation energy is the mean cost of moving a guest to the boundary from the perfect crystal, so a negative one favours the boundary. In the perfect crystal the guest has the lowest of 3 forms that r²SCAN relaxed, in holes that a learned potential proposed or in an atom's place. That cell is fixed, and has 144 sites and 70 k-points. Any of the host's atoms that are gained or lost count at the bulk's energy. The clean boundary has the same cutoffs and k-points.", "method_of_the_resistance": "Landauer transmission at zero bias between two semi-infinite perfect crystals, from plane-wave PAW DFT in our DFT code, in r²SCAN, PBEsol, LAK (the meta-GGA of Lebeda, Aschebrock and Kümmel) and PBEsol+SOC (with spin–orbit coupling), all on one structure. The junction's potential comes from a slab of 358 atoms, with about 15 Å or more of each crystal, k-points that span 38 Å or more, a Gaussian smearing of 0.1 eV and no search for lower electronic states. Each crystal's potential comes from a bulk run of its own. The plane waves fade out smoothly around 570 eV in r²SCAN, 510 eV in PBEsol, 570 eV in LAK and 510 eV in PBEsol+SOC. The conductance per area, G, is averaged over the electrons' energies at 300 K, with the atoms at rest, and is summed over 42 inequivalent k-points in r²SCAN, on a fixed mesh of 10×8. With G₁ and G₂ the perfect crystals' ballistic conductances, the specific resistance is 1/G − (1/G₁ + 1/G₂)/2, a formula that takes the arriving electrons' directions to be randomised. 1 fΩ m² is 10⁻¹⁵ Ω m². The junction is one boundary of the periodic cell, cut midway to the next on each side, and not relaxed again. The program's second, refined self-consistent run was left out.", "structure_found_by": "The clean boundary is the lowest that r²SCAN relaxed after a search on learned potentials. Each of its repeats was given 4 guests. 2 independent searches, and one more from their best, made 3,136 trials on the learned NEP89 and PET-MAD-XS, many with annealing, that varied the guests' places and the host's atoms. The learned PET-MAD ranked the best, and another learned potential annealed the lowest again. r²SCAN relaxed 8 candidates, and this is the lowest that ended soundly, as the relaxation's mesh ranked them. No larger repeat was tried, and the search kept the boundary to a layer about 10 Å thick. The host could rebuild, so the added resistance includes any change of the host's own form, and the segregation energy any gain that the clean boundary's search had missed.", "tests": "For three lone O and C atoms at such boundaries in Ru and Cu, finer meshes at the boundary changed the segregation energy by at most 0.025 eV (2.5%). A finer sum over k-points, with 15 Å of each crystal in place of 11, changed the added resistance by at most 3% of itself. Thicker grains weren't tested with a guest. Without one, grains about 1.7 times as thick changed the resistance by 7% in MoSi2, by 4% in Cu and by under 2% in seven other conductors. On 15 ordered grain boundaries in 11 conductors, 25 Å of each crystal in the slab changed the resistance by at most 0.5%. As a second code, SIESTA with TBtrans repeated 21 of our smaller general boundaries and faults in PBEsol, on the same structures and by the same formula. Of those, 9 had guests, and all were drawn at random. Our DFT code's whole resistance differed from SIESTA's by a median 0.9%, and by at most 19%.", "lab_check": "We found no usable measurement of what a known amount of an impurity adds to a boundary's resistance. On elemental metals' clean boundaries this method missed its lab check, as in earlier studies, since real polycrystals resisted up to several times as much. These energies haven't been compared with measurements.", "geometry": {"chosen": "At random, from the boundaries with unlike planes on the two sides that fit a small periodic cell, are turned by over 15° and lie over 10° from a symmetric one, leaving out those near Σ3 to Σ11. It stands for a general boundary, but isn't a draw from a real film's.", "lower grain": {"plane": "(3 -4 0)", "along_x": "[4 3 1]"}, "upper grain": {"plane": "(2 -11 10)", "along_x": "[5 0 -1]"}, "disorientation_deg": 52.2, "that_smallest_equivalent_rotation's_axis_from_the_boundary's_normal_deg": 90, "sigma": 75, "largest_strain_of_either_grain_in_the_plane_percent": 0.0, "r²SCAN_lattice_constants_A": [3.845, 3.845, 3.845]}, "doubts": ["Some of these results are doubtful; see the notes after them."], "guests_per_nm2": 3.61, "segregation_energy_eV": {"r²SCAN": -3.79, "PBEsol": -3.48, "RPBE": -3.51}, "resistance": {"r²SCAN": {"specific_resistance_fOhm_m2": 0.753, "conductance_per_fOhm_m2": 0.8021, "perfect_crystal's_ballistic_conductance_per_fOhm_m2": {"lower grain": 2.04, "upper grain": 2.01}, "percent_of_channels_reflected": {"lower grain": 60.7, "upper grain": 60.1}, "percent_that_must_reflect_for_want_of_a_channel_at_the_same_wavevector_of_this_cell": {"lower grain": 4.0, "upper grain": 3.0}, "change_in_the_resistance_on_every_other_k_point_percent": -0.1}, "PBEsol": {"specific_resistance_fOhm_m2": 0.722, "conductance_per_fOhm_m2": 0.8254, "perfect_crystal's_ballistic_conductance_per_fOhm_m2": {"lower grain": 2.06, "upper grain": 2.03}, "percent_of_channels_reflected": {"lower grain": 59.9, "upper grain": 59.3}, "percent_that_must_reflect_for_want_of_a_channel_at_the_same_wavevector_of_this_cell": {"lower grain": 4.0, "upper grain": 3.0}, "change_in_the_resistance_on_every_other_k_point_percent": 0.4}, "LAK": {"specific_resistance_fOhm_m2": 0.8, "conductance_per_fOhm_m2": 0.7678, "perfect_crystal's_ballistic_conductance_per_fOhm_m2": {"lower grain": 2.01, "upper grain": 1.97}, "percent_of_channels_reflected": {"lower grain": 61.7, "upper grain": 61.1}, "percent_that_must_reflect_for_want_of_a_channel_at_the_same_wavevector_of_this_cell": {"lower grain": 4.0, "upper grain": 3.0}, "change_in_the_resistance_on_every_other_k_point_percent": -0.4}, "PBEsol+SOC": {"specific_resistance_fOhm_m2": 0.762, "conductance_per_fOhm_m2": 0.7817, "perfect_crystal's_ballistic_conductance_per_fOhm_m2": {"lower grain": 1.95, "upper grain": 1.92}, "percent_of_channels_reflected": {"lower grain": 59.8, "upper grain": 59.3}, "percent_that_must_reflect_for_want_of_a_channel_at_the_same_wavevector_of_this_cell": {"lower grain": 4.0, "upper grain": 3.0}, "change_in_the_resistance_on_every_other_k_point_percent": 0.2}}, "its_range_across_methods_as_percent_of_their_mean": 10.2, "resistivity_that_one_such_boundary_across_a_line_every_10_nm_would_add_uOhm_cm": {"r²SCAN": 7.53, "PBEsol": 7.22, "LAK": 8.0, "PBEsol+SOC": 7.62}, "the_clean_boundary": {"r²SCAN_energy_J_m2": 1.83, "specific_resistance_fOhm_m2": {"r²SCAN": 0.587, "PBEsol": 0.573, "LAK": 0.616, "PBEsol+SOC": 0.612}}, "added_resistance": {"fOhm_m2": {"r²SCAN": 0.166, "PBEsol": 0.15, "LAK": 0.184, "PBEsol+SOC": 0.151}, "as_percent_of_the_clean": {"r²SCAN": 28.3, "PBEsol": 26.1, "LAK": 29.9, "PBEsol+SOC": 24.6}, "agreement": "Every method has the resistance rise.", "fOhm_m2_on_every_other_k_point": {"r²SCAN": 0.165, "PBEsol": 0.152, "LAK": 0.18, "PBEsol+SOC": 0.153}}, "the_boundary": {"about": "In r²SCAN, against the perfect crystal with as many atoms. An atom is disturbed if its dozen or so nearest neighbours lie, as a root mean square, over 0.27 Å from their places on either side. Those counts, the distances and the holes are of the host's atoms alone. A guest's neighbours reach to 1.25 times its shortest bond to another element, allowing for the atoms' sizes.", "guests": [{"height_over_the_boundary's_plane_A": -0.8, "neighbours_A": [["Ir", 2.32], ["Ir", 2.33], ["Ir", 2.48]], "Voronoi_volume_A3": 18.8, "Bader_charge_e": -0.34}, {"height_over_the_boundary's_plane_A": 0.2, "neighbours_A": [["Ir", 2.34], ["Ir", 2.42]], "Voronoi_volume_A3": 19.5, "Bader_charge_e": -0.39}, {"height_over_the_boundary's_plane_A": -0.7, "neighbours_A": [["Ir", 2.28], ["Ir", 2.31]], "Voronoi_volume_A3": 19.8, "Bader_charge_e": -0.33}, {"height_over_the_boundary's_plane_A": -0.5, "neighbours_A": [["Ir", 2.37], ["Ir", 2.38], ["Ir", 2.44], ["Cl", 2.81], ["Ir", 2.91]], "Voronoi_volume_A3": 17.4, "Bader_charge_e": -0.36}], "the_guest_in_the_bulk": {"sort": "in an atom's place", "neighbours_A": [["Ir", 2.34], ["Ir", 2.34], ["Ir", 2.34], ["Ir", 2.84], ["Ir", 2.84], ["Ir", 2.84], ["Ir", 2.85], ["Ir", 2.85], ["Ir", 2.85]], "Voronoi_volume_A3": 14.7, "Bader_charge_e": -0.32}, "with_the_guests": {"repeat's_area_A2": 110.9, "excess_volume_A3_per_A2": 1.08, "disturbed_atoms_per_nm2": 37.9, "thickness_of_their_layer_A": 7.8, "change_in_pairs_within_3.28_A_per_nm2": {"Ir–Ir": -35.2}, "shortest_distances_A": {"Ir–Ir": {"here": 2.42, "in_the_bulk": 2.72}}, "roomiest_hole's_distance_to_its_atoms_A": {"here": 3.16, "in_the_bulk": 1.92}}, "clean": {"repeat's_area_A2": 110.9, "excess_volume_A3_per_A2": 0.33, "disturbed_atoms_per_nm2": 36.1, "thickness_of_their_layer_A": 7.7, "change_in_pairs_within_3.28_A_per_nm2": {"Ir–Ir": -25.3}, "shortest_distances_A": {"Ir–Ir": {"here": 2.49, "in_the_bulk": 2.72}}, "roomiest_hole's_distance_to_its_atoms_A": {"here": 2.28, "in_the_bulk": 1.92}}}, "structure": {"repeat_in_the_plane_A": [[9.8028, 0.0, 0.0], [2.2622, 11.3109, 0.0]], "lower_crystal": {"fills_the_heights_below_A": 0.0, "vectors_A": [[0.7541, 3.7703, 0.0], [-9.0487, 3.7703, 0.0], [-2.6392, 0.5278, 0.3845]], "atoms_A": [["Ir", -2.828, -7.277, 0.192]]}, "atoms_between_A": [["Ir", 9.231, 4.031, 0.177], ["Ir", 8.481, 0.26, 0.193], ["Ir", 9.995, 7.808, 0.228], ["Ir", 5.837, 0.79, 0.558], ["Ir", 6.592, 4.558, 0.561], ["Ir", 7.352, 8.332, 0.585], ["Ir", 3.946, 5.092, 0.943], ["Ir", 3.196, 1.322, 0.949], ["Ir", 4.715, 8.869, 0.959], ["Ir", 1.301, 5.612, 1.329], ["Ir", 2.067, 9.395, 1.347], ["Ir", 0.561, 1.846, 1.352], ["Ir", 7.722, 2.369, 1.717], ["Ir", 8.468, 6.152, 1.72], ["Ir", 9.231, 9.92, 1.742], ["Ir", 5.076, 2.876, 2.093], ["Ir", 5.858, 6.666, 2.121], ["Ir", 6.597, 10.451, 2.126], ["Ir", 2.453, 3.433, 2.444], ["Ir", 3.222, 7.201, 2.491], ["Ir", 3.931, 10.967, 2.497], ["Ir", 9.618, 3.989, 2.878], ["Ir", 10.364, 7.73, 2.893], ["Ir", 8.841, 0.179, 2.929], ["Ir", 6.969, 4.489, 3.234], ["Ir", 6.224, 0.715, 3.288], ["Ir", 7.725, 8.249, 3.309], ["Ir", 4.359, 5.008, 3.593], ["Ir", 5.092, 8.788, 3.659], ["Ir", 3.578, 1.242, 3.664], ["Ir", 1.722, 5.576, 3.989], ["Ir", 0.93, 1.815, 4.028], ["Ir", 2.451, 9.293, 4.062], ["Ir", 8.128, 2.348, 4.313], ["Ir", 9.586, 9.81, 4.397], ["Ir", 8.851, 6.081, 4.417], ["Ir", 5.483, 2.853, 4.745], ["Ir", 6.925, 10.304, 4.825], ["Ir", 6.226, 6.588, 4.877], ["Ir", 2.826, 3.394, 5.04], ["Ir", 3.631, 7.085, 5.097], ["Ir", 4.401, 10.815, 5.165], ["Ir", 10.094, 3.997, 5.557], ["Ir", 10.652, 7.664, 5.559], ["Ir", 7.413, 4.38, 5.896], ["Ir", 8.083, 8.137, 6.109], ["Cl", 0.574, 0.813, 6.267], ["Ir", 4.724, 4.916, 6.278], ["Cl", 10.048, 10.867, 6.394], ["Ir", 5.395, 8.715, 6.435], ["Cl", 5.44, 1.296, 6.547], ["Ir", 2.164, 5.573, 6.754], ["Ir", 2.716, 8.451, 7.017], ["Ir", 9.272, 5.962, 7.068], ["Cl", 7.895, 2.457, 7.276], ["Ir", 5.897, 11.288, 7.324], ["Ir", 3.213, 2.971, 7.387], ["Ir", 6.654, 6.202, 7.596], ["Ir", 10.064, 9.163, 7.913], ["Ir", 0.943, 3.898, 8.258], ["Ir", 1.417, 1.238, 8.393], ["Ir", 4.079, 9.889, 8.52], ["Ir", 4.399, 7.158, 8.55], ["Ir", 4.844, 4.452, 8.78], ["Ir", 5.081, 1.765, 8.919], ["Ir", 8.226, 7.716, 9.005], ["Ir", 7.786, 10.364, 9.009], ["Ir", 8.52, 5.026, 9.302], ["Ir", 8.909, 2.346, 9.383], ["Ir", 11.563, 10.925, 9.498], ["Ir", 2.104, 8.248, 9.569], ["Ir", 2.489, 5.605, 9.658], ["Ir", 2.868, 2.907, 9.947], ["Ir", 3.291, 0.183, 10.022], ["Ir", 5.929, 8.793, 10.122], ["Ir", 6.267, 6.136, 10.245], ["Ir", 6.652, 3.433, 10.376], ["Ir", 7.039, 0.735, 10.461], ["Ir", 9.687, 9.377, 10.574], ["Ir", 10.066, 6.681, 10.748], ["Ir", 10.425, 4.012, 10.887], ["Ir", 0.978, 1.305, 11.012], ["Ir", 3.654, 9.919, 11.138], ["Ir", 3.999, 7.229, 11.228], ["Ir", 4.386, 4.56, 11.428], ["Ir", 4.783, 1.861, 11.532], ["Ir", 7.416, 10.462, 11.644], ["Ir", 7.798, 7.789, 11.76], ["Ir", 8.165, 5.103, 11.93], ["Ir", 8.52, 2.395, 12.019], ["Ir", 11.185, 11.025, 12.165], ["Ir", 1.754, 8.326, 12.29], ["Ir", 2.117, 5.653, 12.407], ["Ir", 2.507, 2.969, 12.596], ["Ir", 2.873, 0.263, 12.682], ["Ir", 5.516, 8.886, 12.803], ["Ir", 5.907, 6.206, 12.945], ["Ir", 6.268, 3.513, 13.068], ["Ir", 6.654, 0.821, 13.194], ["Ir", 9.304, 9.438, 13.305], ["Ir", 9.674, 6.754, 13.451], ["Ir", 10.049, 4.065, 13.584], ["Ir", 0.627, 1.372, 13.711], ["Ir", 3.267, 9.996, 13.836], ["Ir", 3.642, 7.301, 13.941], ["Ir", 4.017, 4.619, 14.111], ["Ir", 4.39, 1.926, 14.229], ["Ir", 7.039, 10.542, 14.327], ["Ir", 7.416, 7.856, 14.465], ["Ir", 7.787, 5.171, 14.608], ["Ir", 8.172, 2.482, 14.718], ["Ir", 10.81, 11.095, 14.837], ["Ir", 11.191, 8.413, 14.984], ["Ir", 1.765, 5.724, 15.115], ["Ir", 2.13, 3.034, 15.251], ["Ir", 2.521, 0.347, 15.371], ["Ir", 5.155, 8.961, 15.477], ["Ir", 5.522, 6.277, 15.632], ["Ir", 5.914, 3.587, 15.747], ["Ir", 6.284, 0.893, 15.856], ["Ir", 8.922, 9.516, 16.0], ["Ir", 9.305, 6.826, 16.127], ["Ir", 9.669, 4.137, 16.265], ["Ir", 10.053, 1.448, 16.394]], "upper_crystal": {"fills_the_heights_above_A": 16.458, "vectors_A": [[9.8028, 0.0, 0.0], [2.2622, 11.3109, 0.0], [0.377, -2.6895, 0.1282]], "atoms_A": [["Ir", 0.251, 1.448, 16.394]]}}, "notes_on_the_results": {"doubts": ["The host has changed its form, which the added resistance includes. With the guests taken out again, r²SCAN relaxes it to 5.16 eV a repeat above the clean form, where it has 0.723 fΩ m² against the clean form's 0.587.", "Fewer than two of the independent searches ended on a form that r²SCAN puts within 0.03 J/m² of this one, so a lower one may well exist."]}, "run_times": ["search for the boundary's low forms, on the learned potentials NEP89, PET-MAD-XS and PET-MAD, 3 runs: 3,937 to 4,023 s each on 32 vCPUs (AMD EPYC).", "anneals by molecular dynamics, and relaxations with a learned potential, and not DFT (247 atoms): 656 s on one shared H100.", "r²SCAN relaxation of a form of the boundary, in our DFT code, 8 runs (247 atoms): 23 to 32 s each on one H100.", "r²SCAN relaxation of the clean boundary, in our DFT code (239 atoms): 13 s on one H200.", "relaxations of the guest in the perfect crystal's holes, on the learned potential PET-MAD (145 atoms): 59 s on 32 vCPUs (Intel Xeon).", "r²SCAN relaxation of the guest in the perfect crystal, in our DFT code, 3 runs (144 to 145 atoms): 14 to 18 s each on one H100.", "r²SCAN single point of the perfect supercell, in our DFT code, 2 runs (144 atoms): 12 to 70 s each on one H200.", "r²SCAN single point of the guest in the perfect crystal, in our DFT code (144 atoms): 106 s on one H100.", "PBEsol relaxation of the bulk, in our DFT code (1 atoms): 6 s on 16 vCPUs (AMD EPYC).", "PBEsol single point of the guest in the perfect crystal, in our DFT code (144 atoms): 62 s on one H100.", "PBEsol single point of the perfect supercell, in our DFT code (144 atoms): 47 s on one H200.", "RPBE relaxation of the bulk, in our DFT code (1 atoms): 9 s on 16 vCPUs (AMD EPYC).", "RPBE single point of the guest in the perfect crystal, in our DFT code (144 atoms): 64 s on one H100.", "RPBE single point of the perfect supercell, in our DFT code (144 atoms): 40 s on one H200.", "r²SCAN single point of the bicrystal with its guests, in our DFT code (247 atoms): 120 s on one H100.", "r²SCAN single points of the grains' perfect crystals, in our DFT code (1 atoms): 13 s on one H200.", "PBEsol single point of the bicrystal with its guests, in our DFT code (247 atoms): 55 s on one H100.", "PBEsol single points of the grains' perfect crystals, in our DFT code (1 atoms): 9 s on one H200.", "RPBE single point of the bicrystal with its guests, in our DFT code (247 atoms): 51 s on one H100.", "RPBE single points of the grains' perfect crystals, in our DFT code (1 atoms): 13 s on one H200.", "r²SCAN single point of the bicrystal, in our DFT code (239 atoms): 85 s on one H200.", "PBEsol single point of the bicrystal, in our DFT code (239 atoms): 45 s on one H200.", "RPBE single point of the bicrystal, in our DFT code (239 atoms): 49 s on one H200.", "r²SCAN transmission in our DFT code, 2 runs (354 to 358 atoms): 380 to 389 s each on one H100.", "PBEsol transmission in our DFT code (358 atoms): 326 s on one H100.", "LAK transmission in our DFT code (358 atoms): 426 s on one H100.", "transmission in our DFT code, with no result as it ran out of memory: 256 s on one H100.", "PBEsol+SOC transmission in our DFT code, in which at least one calculation stopped for want of memory, 2 runs: 6 to 1,763 s each on 32 vCPUs (Intel Xeon).", "PBEsol+SOC transmission in our DFT code, 2 runs (354 to 358 atoms): 4,566 to 5,717 s each on one H100.", "r²SCAN transmission in our DFT code (354 atoms): 348 s on one H200.", "PBEsol transmission in our DFT code (354 atoms): 281 s on one H200.", "LAK transmission in our DFT code (354 atoms): 348 s on one H200.", "transmission in our DFT code, with no result as it ran out of memory: 138 s on one H200.", "r²SCAN relaxation of the boundary with its guests taken out again, in our DFT code (239 atoms): 49 s on one H100."]}